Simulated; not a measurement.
{"formula": "LaRu4P12", "space_group": "Im-3", "property": "relaxed structure and ground state", "method": {"name": "LDA", "program": "dft", "in_general": "The crystal is relaxed with density functional theory in a plane-wave PAW code, using LDA, the local density approximation, with spin. DFT starts from a learned potential's guess (PET-MAD or PET-OMat) where that lies near the starting structure, and from the starting structure too where the guess goes far. A few collinear magnetic orders are tried wherever a moment survives, and the relaxation keeps the starting symmetry unless such an order lowers it. All this is at 0 K, for perfectly ordered crystals, without zero-point energy, spin–orbit coupling, a Hubbard U or long-range dispersion forces.", "caveats": ["Its PAW files were made for PBE, and in tests two programs' LDA formation energies typically differed by 0.01 eV per atom, and by 0.02 in oxides."]}, "values": {"volume_Å3_per_atom": 15.0, "density_g_per_cm3": 5.96, "formation_energy_eV_per_atom": -0.802, "band_gap_eV": 0.0, "magnetic_order": "none"}, "structure": {"cell": {"a": 7.99}, "sites": [["La", "2a", 0, 0, 0], ["Ru", "8c", 0.25, 0.25, 0.25], ["P", "24g", 0, 0.1452, 0.3574]], "relaxed_in": "LDA", "starting_structure": "a calculated one from the Materials Project", "before_relaxation": {"space_group": "Im-3", "cell": {"a": 8.08}, "sites": [["La", "2a", 0, 0, 0], ["Ru", "8c", 0.25, 0.25, 0.25], ["P", "24g", 0, 0.1437, 0.3586]]}}, "notes_on_the_results": {"notes": ["Relaxed LaRu₄P₁₂: space group Im-3, 17 atoms in the primitive cell, 15.00 Å³ per atom, 5.96 g/cm³", "Neighbours: La has 12 P at 3.08 Å and 8 Ru at 3.46 Å. Ru has 6 P at 2.33 Å and 2 La at 3.46 Å [RuP₆ octahedron, angles 82 to 98°]. P has 2 P at 2.28 and 2.32 Å, 2 Ru at 2.33 Å and 1 La at 3.08 Å. The shortest Ru–Ru distance is 3.99 Å.", "Formation energy: −0.802 eV per atom, from double hcp La (space group P6_3/mmc), hcp Ru (space group P6_3/mmc) and black P (space group Cmce; measured enthalpies usually start from red P or else from white P, which lies higher).", "Magnetism: no moments survive from a start with parallel spins.", "Band gap (LDA): none, so it is a metal. The density of states at the Fermi level, averaged over about 0.1 eV, is 0.28 per eV per atom."]}, "run_times": {"this_calculation": ["LDA single point, 4 runs (17 atoms): from 6 s (5×5×5 k-mesh, light settings) to 14 s (32 k-points, spin-polarised) on 4 vCPUs, summing to 37 s.", "LDA relaxation (17 atoms, 6×6×6 k-mesh, 5 steps): 7 s on 16 vCPUs (AMD EPYC).", "LDA single point with band energies (17 atoms, 6×6×6 k-mesh, bands at 57 k-points): 10 s on 4 vCPUs (AMD EPYC).", "Together these used 5.0 vCPU-minutes."]}}